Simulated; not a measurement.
{"formula": "GaSiF5", "space_group": "Immm", "property": "phonon spectrum", "method": {"name": "harmonic phonons by finite displacements in r²SCAN", "program": "Our DFT code for the forces and phonopy 4.13 for the dynamical matrices, with our own scripts for the force constants, their interpolation and the sums", "known_error": "In our tests of r²SCAN, 11 of 136 crystals with a measured structure had an imaginary mode, and in 7 crystals whose lowest mode was at 20i to 73i cm⁻¹, VASP's lay within 9 cm⁻¹ of it. Those tests had phonopy's usual interpolation, and not this one, which hasn't been tested against measurement. It's least sure for the softest sound waves, which it can make too stiff or too soft, above all in layers, chains or molecules."}, "notes": ["The force constants are from frozen waves at 10 distinct wavevectors, on a superlattice that is at least 14 Å across.", "The LO–TO splitting is from Born charges and ε∞ found by perturbation theory in our DFT code with r²SCAN.", "The optical frequencies at Γ are without the shift of the longitudinal modes.", "The zone's boundary is listed only where a wave doubles the cell.", "A negative frequency is an imaginary one.", "Wavevectors q are in the reciprocal axes of the conventional cell.", "The remaining notes are on the crystal's structure and ground state.", "The gap of a halide in r²SCAN is typically 25 to 35% too narrow, by our tests."], "caution": "Some of these results are doubtful; see the notes after them.", "structure": {"cell": {"a": 3.575, "b": 7.304, "c": 8.301}, "sites": [["Ga", "2a", 0, 0, 0], ["Si", "2c", 0.5, 0.5, 0], ["F", "2d", 0.5, 0, 0.5], ["F", "4h", 0, 0.2283, 0.5], ["F", "4i", 0, 0, 0.3013]], "relaxed_in": "r²SCAN", "starting_structure": "a calculated one from the Alexandria database"}, "values": {"has_imaginary_modes": true, "most_imaginary_frequency_cm-1": -83, "most_imaginary_at": "q = (1/2, 0, 1/2)", "highest_frequency_cm-1": 918, "optical_frequencies_at_gamma_cm-1": [-35, 40, 74, 77, 199, 246, 247, 259, 265, 273, 413, 458, 462, 496, 572, 670, 751, 806], "highest_longitudinal_frequency_at_gamma_cm-1": 918, "frequencies_at_zone_boundary_cm-1": {"q = (1/2, 0, 1/2)": [-83, -61, -30, 32, 53, 96, 140, 149, 219, 253, 375, 384, 410, 433, 435, 446, 477, 628, 708, 761, 819], "q = (1/2, 1/2, 0)": [-59, -30, 26, 38, 40, 79, 135, 136, 203, 241, 383, 384, 410, 432, 436, 462, 508, 626, 709, 747, 799], "q = (0, 0, 1)": [-43, -32, -23, -19, 35, 69, 72, 204, 246, 247, 258, 266, 273, 410, 470, 472, 560, 572, 667, 758, 822], "q = (0, 1/2, 1/2)": [-38, 32, 34, 58, 66, 94, 123, 205, 246, 247, 253, 266, 274, 412, 459, 471, 478, 572, 666, 786, 900]}, "dispersion_cm-1": {"(ζ, 0, 0)": {"ζ = 0": [-35, 0, 0, 0, 61, 74, 77, 200, 247, 259, 265, 273, 413, 456, 458, 462, 496, 601, 670, 751, 806], "ζ = 1/4*": [-33, -24, 15, 61, 63, 75, 171, 173, 183, 216, 336, 342, 412, 448, 451, 481, 530, 542, 709, 754, 801], "ζ = 1/2*": [-80, -60, -29, 31, 40, 95, 134, 140, 218, 253, 375, 384, 410, 432, 435, 448, 502, 629, 710, 761, 800], "ζ = 3/4*": [-41, -27, 34, 60, 61, 71, 164, 169, 169, 216, 337, 341, 410, 457, 458, 461, 516, 538, 703, 759, 811], "ζ = 1": [-43, -32, -23, -19, 35, 69, 72, 204, 246, 247, 258, 266, 273, 410, 470, 472, 560, 572, 667, 758, 822]}, "(0, ζ, 0)": {"ζ = 0": [-35, 0, 0, 0, 40, 74, 151, 199, 246, 247, 259, 265, 273, 413, 458, 467, 496, 572, 670, 806, 878], "ζ = 1/4*": [-37, 10, 21, 36, 46, 73, 140, 202, 245, 247, 256, 265, 273, 412, 460, 465, 497, 572, 670, 809, 872], "ζ = 1/2*": [-40, 12, 22, 34, 69, 71, 112, 207, 246, 247, 253, 266, 274, 411, 465, 466, 506, 572, 669, 816, 846], "ζ = 3/4*": [-42, -20, -14, 36, 44, 70, 86, 206, 246, 247, 255, 266, 274, 410, 470, 470, 535, 572, 668, 794, 821], "ζ = 5/6*": [-43, -27, -17, 25, 35, 69, 79, 205, 246, 247, 257, 266, 273, 410, 470, 471, 547, 572, 667, 776, 822], "ζ = 1": [-43, -32, -23, -19, 35, 69, 72, 204, 246, 247, 258, 266, 273, 410, 470, 472, 560, 572, 667, 758, 822]}, "(0, 0, ζ)": {"ζ = 0": [-35, 0, 0, 0, 40, 77, 157, 199, 246, 247, 259, 265, 273, 413, 460, 462, 496, 572, 670, 751, 918], "ζ = 1/4*": [-34, -5, 9, 41, 46, 77, 148, 200, 244, 252, 259, 265, 273, 412, 461, 463, 496, 572, 668, 754, 913], "ζ = 1/2*": [-34, -15, 14, 41, 66, 76, 119, 201, 244, 254, 258, 266, 273, 411, 465, 467, 507, 572, 666, 758, 892], "ζ = 3/4*": [-31, -26, 8, 37, 38, 73, 85, 203, 245, 250, 258, 266, 273, 410, 469, 470, 539, 572, 665, 759, 850], "ζ = 1": [-43, -32, -23, -19, 35, 69, 72, 204, 246, 247, 258, 266, 273, 410, 470, 472, 560, 572, 667, 758, 822]}}, "density_of_states": {"bin_width_cm-1": 50, "percent_of_modes": [7, 12, 4, 5, 10, 3, 4, 4, 10, 11, 3, 2, 1, 2, 3, 4, 4, 1, 0], "percent_imaginary": 9.8}, "mean_frequency_cm-1": null, "zero_point_energy_meV_per_atom": null, "vibrational_entropy_J_per_K_mol_atoms": null, "isochoric_heat_capacity_J_per_K_mol_atoms": null}, "ground_state": {"method": "r²SCAN", "program": "our DFT code", "energy_above_hull_meV_per_atom": 131, "magnetic_order": "none"}, "notes_on_the_results": {"notes": ["For the interpolation, each force constant, apart from the dipoles' part, which is summed by Ewald's method, is shared among its pair's periodic images, with weights that fall as the seventh power of their distance, and the shares are then adjusted to meet Born and Huang's conditions of rotational invariance and zero stress. That leaves the modes at the superlattice's own wavevectors as they were calculated.", "There are imaginary modes at 10 of the 10 wavevectors that were calculated. The lowest calculated mode is 83i cm⁻¹ at q = (1/2, 0, 1/2). It has 97% of its kinetic energy on F. F moves furthest. So the crystal would distort at 0 K, unless zero-point motion prevents it. Heat can make such a structure stable, which harmonic phonons can't show.", "The sums over the modes don't count as values, since they need every mode to be real. With every imaginary mode, which is 9.8% of all, taken as a real one of the same size, the sums over the zone give a mean frequency of 324 cm⁻¹, a zero-point energy of 60.2 meV per atom, and at 298 K an entropy of 28.5 and a heat capacity of 19.5 J/(K·mol of atoms). The lowest gap in the spectrum runs from 629 to 665 cm⁻¹.", "The dispersion's lines are in the reciprocal axes of the conventional cell, and run from Γ up to the wave that doubles the primitive cell. A point with * is interpolated, which is least sure for the lowest branches, and can make a real mode imaginary, or an imaginary one real. At ζ = 0 the longitudinal modes have their shift for that direction."]}, "run_times": {"this_property": ["Our DFT code, r²SCAN single point, 47 runs: from 11 s (7 atoms, 96 k-points) to 43 s (21 atoms, 32 k-points) on 4 vCPUs (Intel Xeon), summing to 20 min.", "Our DFT code, r²SCAN single point, 24 runs (42 atoms, 16 k-points): 8 to 36 s each on 16 vCPUs, summing to 7.3 min.", "Our DFT code, r²SCAN DFPT permittivity and Born charges with their ground state (7 atoms, 80 k-points, further k-points of its own for the field's response): 37 s on 4 vCPUs (Intel Xeon).", "phonopy, phonon spectrum and thermal properties from given force constants (7 atoms): 3 s on 4 vCPUs (AMD EPYC).", "phonopy, phonon spectrum and thermal properties from given force constants (7 atoms): 9 s on 1 vCPU (Intel Xeon).", "phonopy, phonon density of states from given force constants (7 atoms): 4 s on 1 vCPU (Intel Xeon).", "phonopy, phonon dispersion from given force constants (7 atoms): 1 s on 1 vCPU (Intel Xeon).", "Together these used 3.3 vCPU-hours."]}}